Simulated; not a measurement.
{"formula": "NaSc(SeO3)2", "space_group": "Pnma", "property": "relaxed structure and ground state", "method": {"name": "revPBE", "program": "dft", "in_general": "The crystal is relaxed with density functional theory in a plane-wave PAW code, using revPBE, a GGA functional, with spin. DFT starts from a learned potential's guess (PET-MAD or PET-OMat) where that lies near the starting structure, and from the starting structure too where the guess goes far. A few collinear magnetic orders are tried wherever a moment survives, and the relaxation keeps the starting symmetry unless such an order lowers it. All this is at 0 K, for perfectly ordered crystals, without zero-point energy, spin–orbit coupling, a Hubbard U or long-range dispersion forces."}, "values": {"volume_Å3_per_atom": 15.8, "density_g_per_cm3": 3.38, "formation_energy_eV_per_atom": -1.592, "band_gap_eV": 3.93, "least_direct_gap_eV": 3.93, "magnetic_order": "none"}, "structure": {"cell": {"a": 13.318, "b": 5.604, "c": 8.466}, "sites": [["Na", "4c", 0.1048, 0.25, 0.0175], ["Sc", "4c", 0.3935, 0.25, 0.1952], ["Se", "4c", 0.2103, 0.25, 0.4967], ["Se", "4c", 0.4363, 0.25, 0.7831], ["O", "4c", 0.3327, 0.25, 0.4299], ["O", "4c", 0.4687, 0.25, 0.9789], ["O", "8d", -0.0045, 0.5132, 0.2059], ["O", "8d", 0.2151, 0.0074, 0.6226]], "relaxed_in": "revPBE", "starting_structure": "a measured one from the Crystallography Open Database", "before_relaxation": {"space_group": "Pnma", "cell": {"a": 12.807, "b": 5.465, "c": 8.141}, "sites": [["Na", "4c", 0.1139, 0.25, 0.0119], ["Sc", "4c", 0.4001, 0.25, 0.1999], ["Se", "4c", 0.2076, 0.25, 0.4948], ["Se", "4c", 0.4312, 0.25, 0.7818], ["O", "4c", 0.3338, 0.25, 0.4359], ["O", "4c", 0.4751, 0.25, 0.9762], ["O", "8d", 0.0029, 0.5123, 0.1993], ["O", "8d", 0.2102, 0.0089, 0.6233]]}}, "measured": ["Measured at 298 K: a = 12.807 Å, b = 5.465 Å and c = 8.141 Å (Song and Ok, Inorganic Chemistry, 2015; COD 4342919). The relaxed volume is 10.9% larger. In the measured cell, the relaxed fractional coordinates put every atom within 0.13 Å of its measured place."], "notes_on_the_results": {"notes": ["Relaxed NaSc(SeO₃)₂: space group Pnma, 40 atoms in the primitive cell, 15.80 Å³ per atom, 3.38 g/cm³", "Neighbours: Na has 8 O at 2.61 to 3.02 Å. Sc has 6 O at 2.09 to 2.17 Å [ScO₆ octahedron, angles 83 to 94°]. Se1 and Se2 have 3 O at 1.71 to 1.74 Å [SeO₃ trigonal pyramid]. O1 has 1 Se at 1.72 Å, 1 Sc at 2.15 Å (Se–O–Sc 131°) and 2 Na at 3.02 Å. O2 has 1 Se at 1.71 Å and 1 Sc at 2.09 Å (Se–O–Sc 137°). O3 has 1 Se at 1.74 Å, 1 Sc at 2.17 Å (Se–O–Sc 134°) and 2 Na at 2.61 and 2.67 Å. O4 has 1 Se at 1.73 Å, 1 Sc at 2.13 Å (Se–O–Sc 133°) and 1 Na at 2.94 Å. The shortest Na–Sc distance is 3.72 Å and Na–Na 3.97 Å.", "Formation energy: −1.592 eV per atom, from bcc Na (space group Im-3m), hcp Sc (space group P6_3/mmc, ferromagnetic in revPBE, unlike the real metal), trigonal Se (space group P3_121) and O₂ molecules.", "Magnetism: no moments survive from a start with parallel spins.", "Band gap (revPBE): 3.93 eV, direct, at Γ."]}, "run_times": {"this_calculation": ["The learned potential PET-MAD, first guess at the structure, which DFT may not use (40 atoms): 17 s on 4 vCPUs (AMD EPYC).", "revPBE single point (40 atoms, 24 k-points, spin-polarised): 32 s on 4 vCPUs (AMD EPYC).", "revPBE single point (40 atoms, 60 k-points): 8 s on 16 vCPUs (AMD EPYC).", "revPBE relaxation (40 atoms, 24 k-points, 9 steps): 15 s on 16 vCPUs (AMD EPYC).", "revPBE single point with band energies, 2 runs (40 atoms, 16 k-points): 9 s (bands at 16 k-points) and 15 s (bands at 42 k-points) on 16 vCPUs (AMD EPYC).", "revPBE single point with band energies (40 atoms, 16 k-points, bands at 6 k-points): 22 s on 4 vCPUs (AMD EPYC).", "Together these used 17 vCPU-minutes."]}}